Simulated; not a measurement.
{"formula": "Zr0.75La0.25Ge", "space_group": "Pnma", "property": "random alloy", "of": {"alloy": "Zr1-xLaxGe", "x": 0.25}, "method": {"name": "r²SCAN on a special quasirandom cell of 64 atoms, at 0 K and without the entropy of mixing", "program": "The DFT code, and icet 4.0 for the arrangement", "known_error": "We have no test on such alloys, and in our tests on eight alloys of two metals, the mixing energy missed the measured or fitted one by 17 meV per atom on average, and by 48 in Cu–Au."}, "notes": ["The cell's spins were started in the antiferromagnetic order that was found for LaGe. No other start was tried, so a lower state may exist, and a real alloy's spins may be disordered. The mixing energy is taken from each end member's own lowest state, which for ZrGe has no moments."], "structure": {"cell": {"a": 7.42, "b": 4.02, "c": 5.581}, "sites": [[{"Zr": 0.75, "La": 0.25}, "4c", 0.1808, 0.25, 0.1319], ["Ge", "4c", 0.046, 0.25, 0.6555]], "relaxed_in": "r²SCAN", "starting_structure": "one between the relaxed ZrGe and LaGe, both begun in the structure of ZrGe, which is a calculated one from the Materials Project"}, "values": {"mixing_energy_meV_per_atom": 105.5, "interaction_parameter_eV_per_shared_site": 1.125, "formation_energy_eV_per_atom": -0.783, "net_spin_moment_μB_per_atom": 0.0, "density_g_per_cm3": 7.01, "volume_Å3_per_atom": 20.81, "volume_above_vegards_law_percent": 0.6}, "ground_state": {"method": "r²SCAN", "program": "dft", "energy_above_hull_meV_per_atom": 119}, "notes_on_the_results": {"notes": ["Among measured and predicted phases the hull is of Zr5Ge4 (P4_12_12), La3Ge5 (Fdd2) and LaGe (Cmcm), and lies 14 meV per atom below the end members in this structure, from which the mixing energy is taken.", "The mixing energy takes the end members on the cell's own k-points, and would be 105.3 meV per atom with them on their usual meshes. In our tests on small cells of metals, the k-points left errors of up to 4 meV per atom in the mixing energy.", "The cell ended with next to no moment.", "The structure is the supercell's average, in ZrGe's symmetry, and the atoms lie up to 0.26 Å from its sites. A learned potential took the relaxation's first steps, and DFT finished it.", "The formation energy is relative to double hcp La, ω-Zr (lower in r²SCAN than its usual form) and diamond Ge."]}, "run_times": {"this_property": ["r²SCAN single point, 5 runs (8 atoms): from 6 s (72 k-points, spin-polarised) to 18 s (600 k-points) on 4 vCPUs, summing to 51 s.", "r²SCAN relaxation, 2 runs (8 atoms): 9 s (120 k-points, 6 steps) and 10 s (240 k-points, 4 steps) on 4 vCPUs.", "r²SCAN single point with band energies, 2 runs (8 atoms, 280 k-points): 7 s (bands at 25 k-points) and 21 s (bands at 270 k-points) on 4 vCPUs.", "r²SCAN single point with band energies (8 atoms, 280 k-points, bands at 797 k-points): 14 s on 16 vCPUs (AMD EPYC).", "r²SCAN single point with band energies (8 atoms, 280 k-points, bands at 25 k-points): 3 s on one H100 GPU.", "The learned potential PET-MAD, first guess at the structure, which DFT may not use (8 atoms): 12 s on 4 vCPUs (AMD EPYC).", "r²SCAN single point, 8 runs (8 atoms): from 14 s (144 k-points, light settings) to 61 s (144 k-points, spin-polarised, light settings) on 4 vCPUs (Intel Xeon), summing to 4.8 min.", "r²SCAN single point, 7 runs: from 15 s (16 atoms, 72 k-points, spin-polarised, light settings) to 4.1 min (64 atoms, 80 k-points) on 16 vCPUs (Intel Xeon), summing to 11 min.", "r²SCAN relaxation, 4 runs: from 9 s (8 atoms, 200 k-points, 5 steps) to 12 min (64 atoms, 36 k-points, spin-polarised, 4 steps) on 16 vCPUs (Intel Xeon), summing to 20 min.", "r²SCAN single point with band energies (8 atoms, 400 k-points, bands at 197 k-points, spin-polarised): 68 s on 16 vCPUs (Intel Xeon).", "The learned potential PET-OMat, relaxations of the shaken end members, with the choice of their supercell (64 atoms): 26 s on 4 vCPUs (AMD EPYC).", "icet and the learned potential PET-OMat, search for a special quasirandom structure, and its relaxation to start DFT from (64 atoms): 34 s on 4 vCPUs (AMD EPYC).", "Together these used 9.1 vCPU-hours and 3 s of an H100.", "Its runs, timed or not, include those on its pure end members."]}}